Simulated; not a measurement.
{"formula": "Rb4LaY3Te8", "space_group": "R-3m", "property": "Bader charges", "method": {"name": "r²SCAN+rVV10, with Bader's analysis of the density", "program": "our DFT code", "known_error": "In our tests on over 100 crystals, our DFT code's and VASP's mean charges of an element differed by 0.01 e in the median, and by about 0.3 e at most, in perchlorates, where our DFT code's match a calculation with all the electrons."}, "notes": ["A Bader charge is not an oxidation state: in a salt it's usually smaller, and in an alloy it also counts how the atoms share the space.", "Our own script averages the atoms' charges, and gives any maximum of the density on a bond between two like atoms of a non-metal or metalloid to those atoms.", "The values leave out spin–orbit coupling.", "The remaining notes are on the crystal's structure and ground state.", "The gap in r²SCAN+rVV10 is typically 20 to 30% too narrow, by our tests.", "With spin–orbit coupling a gap in r²SCAN+rVV10 is usually too narrow, so it needn't be nearer the real one than the gap without."], "structure": {"cell": {"a": 9.091, "c": 25.306}, "sites": [["Rb", "3a", 0, 0, 0], ["Rb", "9e", 0.5, 0, 0], ["La", "3b", 0, 0, 0.5], ["Y", "9d", 0.5, 0, 0.5], ["Te", "6c", 0, 0, 0.2336], ["Te", "18h", 0.1617, 0.8383, 0.0983]], "relaxed_in": "r²SCAN+rVV10", "starting_structure": "a calculated one from the Alexandria database"}, "values": {"mean_charges_e": {"Rb": 0.78, "La": 1.75, "Y": 1.89, "Te": -1.32}, "mean_basin_volumes_Å3": {"Rb": 29.8, "La": 23.4, "Y": 16.8, "Te": 51.3}}, "ground_state": {"method": "r²SCAN+rVV10", "program": "our DFT code", "energy_above_hull_meV_per_atom": 5, "magnetic_order": "none"}, "run_times": {"this_property": ["Our DFT code, r²SCAN+rVV10 single point with Bader charges (16 atoms, 4×4×4 k-mesh): 50 s on 4 vCPUs (Intel Xeon)."]}}